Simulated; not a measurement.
{"material": "SrZr₀.₇₅Sn₀.₂₅O₃/BiScO₃ on BiScO₃(001)", "family": "junctions of perovskite oxides", "design": {"substrate": "BiScO3", "face": "001", "first": "SrZr0.75Sn0.25O3", "second": "BiScO3"}, "junction": "SrZr₀.₇₅Sn₀.₂₅O₃/BiScO₃ on BiScO₃(001)", "structure": "perovskite", "substrate": "BiScO₃", "face": "(001)", "method": {"program": "dft", "version": "0.2.0 for most permittivities and relaxations of superlattices", "settings": "PAW at 520 eV. Each layer is relaxed in r²SCAN as a strained bulk crystal. Its band edges are those of a dielectric-dependent hybrid, which is PBE0 with its share of exact exchange set once to the inverse of the layer's electronic permittivity in r²SCAN. r²SCAN adds the shifts from a finer k-mesh and from spin–orbit coupling. The potentials at the atoms of an r²SCAN superlattice line up the two layers, whose middles are held while the interfaces relax, and the barriers are the mean of its two interfaces'."}, "check_against_measurements": {"summary": "The barrier for holes was compared with five measured junctions (Schafranek et al., 2011; Treske et al., 2015; Baniecki et al., 2017; Kim et al., 2019; Hoffmann et al., 2026), which are too few for a verdict. Two of the five are photoemission values that their authors think 0.3 and 0.4 eV too small, and two more junctions were left out since laboratories disagree. Its mean error was 0.58 eV in a value, more than the measured values' mean size of 0.34 eV, and 0.43 eV in a change between two junctions, which beats predicting no change (0.73 eV) only through one of the five. Two barriers calculated as 1.1 eV were measured as 0.16 and 0.30 eV, and one calculated as −0.54 eV as 0.15 eV. HSE06, which hadn't been chosen beforehand, did better on the same five, with 0.37 eV in a value and 0.16 eV in a change. The barrier for electrons did worse than predicting no change, with a mean error of 1.2 eV on six junctions, whose values were derived from valence offsets and gaps, or from tunnelling fits that their authors call underestimates (Kim et al., 2017 and 2019; Cho et al., 2021). Alloys and the gaps are unchecked.", "properties": {"barrier for holes": {"bar": "missed, with too few cases, an error in a change of 0.43 eV, against a bar of 0.35 and 0.73 for predicting no change, and an error in a value of 0.58 eV, against a bar of 0.17", "least_change_taken_as_resolved": "0.75 eV"}}, "failed": {"barrier for electrons": "an error in a change of 0.83 eV, against a bar of 0.13 and 0.27 for predicting no change"}}, "warnings": "An alloy is one small ordered cell, the interfaces are undoped, and the atoms don't vibrate. Whether a layer could be grown, or would relax its strain, separate or take another structure, is untested. Each bulk layer keeps a centre of inversion, so a ferroelectric is calculated unpolarised. The superlattice's free planes can polarise. In five junctions with a titanate, barring their moves in the plane changed the r²SCAN line-up by up to 0.05 eV. Relaxed in the DFT code's r²SCAN, eleven alloys' lattice constants lay from 0.1% below to 0.8% above the interpolated ones, so an alloy's strains can be out by that much. Two B cations in equal amounts are in rock-salt order, whose gap may be far from a random alloy's. The layers share an AO plane at one interface and a BO₂ plane at the other, and the barriers are the mean of the two. Those planes leave no charge even where the cations' valences differ, so any electron gas is left out.", "definitions": "The barrier for electrons is the second layer's conduction edge less the first's, and that for holes is the first's valence edge less the second's. Of the four methods, the last is the result, and the only one that the check against measurements speaks of. The substrate only sets the lattice in the plane. Strain is positive under tension, against a lattice that in an alloy is interpolated linearly between calculated ones.", "barriers_from_the_first_layer_into_the_second_eV": {"r²SCAN": {"electrons": -0.657, "holes": -0.762}, "HSE06": {"electrons": -0.764, "holes": -1.073}, "dielectric-dependent hybrid": {"electrons": -1.004, "holes": -1.42}, "that hybrid with spin–orbit coupling": {"electrons": -1.523, "holes": -1.391}}, "calculated_alignment": "straddling (type I)", "layers": [{"material": "SrZr₀.₇₅Sn₀.₂₅O₃", "is_an_ordered_model_of_an_alloy": true, "strains_along_the_cell_vectors_in_the_plane_percent": [-1.61, -1.61], "principal_strains_in_the_plane_percent": [-1.61, -1.61], "strain_along_the_growth_percent": 1.21, "mean_bonds_A": {"Zr–O": 2.084, "Sn–O": 2.057}, "mean_B_O_B_angles_degrees": {"in the plane": 155.0, "across the plane": 159.7}, "electronic_permittivity_r2scan": 4.13, "share_of_exact_exchange": 0.242, "orbitals_of_the_edges_r2scan": {"valence": {"O 2p": 0.99}, "conduction": {"O 2p": 0.049, "Zr 4d": 0.948}}, "gap_eV": {"r²SCAN": 4.667, "HSE06": 5.718, "dielectric-dependent hybrid": 6.407, "that hybrid with spin–orbit coupling": 6.402}, "structure_before_relaxing_A": {"symbols": ["O", "O", "O", "O", "O", "O", "O", "O", "O", "O", "O", "O", "Zr", "Zr", "Zr", "Sn", "Sr", "Sr", "Sr", "Sr"], "cell": [[5.697, 0.0, 0.0], [0.0, 5.697, 0.0], [0.0, 0.0, 8.267939]], "positions": [[1.281825, 1.566675, -0.206706], [4.130325, 1.281825, 0.206706], [1.566675, 4.415175, -0.206706], [4.415175, 4.130325, 0.206706], [0.28484, 0.0, 2.066985], [2.56366, 2.8485, 2.066985], [1.281825, 1.566675, 4.340675], [4.130325, 1.281825, 3.927263], [1.566675, 4.415175, 4.340675], [4.415175, 4.130325, 3.927263], [-0.28484, 0.0, 6.200954], [3.13334, 2.8485, 6.200954], [0.0, 0.0, 0.0], [2.8485, 2.8485, 0.0], [0.0, 0.0, 4.133969], [2.8485, 2.8485, 4.133969], [2.8485, 0.0, 2.066985], [0.0, 2.8485, 2.066985], [2.8485, 0.0, 6.200954], [0.0, 2.8485, 6.200954]]}, "structure_after_relaxing_A": {"symbols": ["O", "O", "O", "O", "O", "O", "O", "O", "O", "O", "O", "O", "Zr", "Zr", "Zr", "Sn", "Sr", "Sr", "Sr", "Sr"], "cell": [[5.697, 0.0, 0.0], [-0.0, 5.697, 0.0], [0.00221, 0.006905, 8.286793]], "positions": [[1.145534, 1.712541, 8.011663], [3.991746, 1.143552, 0.272592], [1.707464, 4.560353, 8.014201], [4.553676, 3.991364, 0.27513], [0.362671, 0.08675, 2.075225], [2.486888, 2.928718, 2.085237], [1.226316, 1.648574, 4.429641], [4.049876, 1.226438, 3.86505], [1.649334, 4.477467, 4.421743], [4.472894, 4.055331, 3.857152], [5.336539, -0.079845, 6.211568], [3.212322, 2.775187, 6.201556], [0.0, -0.0, -0.0], [2.8485, 2.8485, -0.0], [0.001105, 0.003453, 4.143396], [2.849605, 2.851953, 4.143396], [2.870155, -0.157414, 2.091314], [-0.026152, 2.696728, 2.087739], [2.829055, 0.164319, 6.195479], [0.028363, 3.007177, 6.199053]]}}, {"material": "BiScO₃", "is_an_ordered_model_of_an_alloy": false, "strains_along_the_cell_vectors_in_the_plane_percent": [0.0, 0.0], "principal_strains_in_the_plane_percent": [0.0, 0.0], "strain_along_the_growth_percent": -0.16, "mean_bonds_A": {"Sc–O": 2.121}, "mean_B_O_B_angles_degrees": {"in the plane": 143.6, "across the plane": 142.8}, "electronic_permittivity_r2scan": 6.05, "share_of_exact_exchange": 0.165, "orbitals_of_the_edges_r2scan": {"valence": {"O 2p": 0.789, "Sc 4s": 0.006, "Sc 3d": 0.02, "Bi 6s": 0.156, "Bi 6p": 0.023}, "conduction": {"O 2s": 0.134, "O 2p": 0.118, "Sc 3s": 0.005, "Sc 4s": 0.014, "Sc 3d": 0.204, "Bi 6p": 0.523}}, "gap_eV": {"r²SCAN": 3.247, "HSE06": 3.88, "dielectric-dependent hybrid": 3.983, "that hybrid with spin–orbit coupling": 3.488}, "structure_before_relaxing_A": {"symbols": ["O", "O", "O", "O", "O", "O", "O", "O", "O", "O", "O", "O", "Sc", "Sc", "Sc", "Sc", "Bi", "Bi", "Bi", "Bi"], "cell": [[5.697, 0.0, 0.0], [0.0, 5.697, 0.0], [0.0, 0.0, 8.057]], "positions": [[1.281825, 1.566675, -0.201419], [4.130325, 1.281825, 0.201419], [1.566675, 4.415175, -0.201419], [4.415175, 4.130325, 0.201419], [0.284858, 0.0, 2.01425], [2.563642, 2.8485, 2.01425], [1.281825, 1.566675, 4.229919], [4.130325, 1.281825, 3.827081], [1.566675, 4.415175, 4.229919], [4.415175, 4.130325, 3.827081], [-0.284858, 0.0, 6.04275], [3.133358, 2.8485, 6.04275], [0.0, 0.0, 0.0], [2.8485, 2.8485, 0.0], [0.0, 0.0, 4.0285], [2.8485, 2.8485, 4.0285], [2.8485, 0.0, 2.01425], [0.0, 2.8485, 2.01425], [2.8485, 0.0, 6.04275], [0.0, 2.8485, 6.04275]]}, "structure_after_relaxing_A": {"symbols": ["O", "O", "O", "O", "O", "O", "O", "O", "O", "O", "O", "O", "Sc", "Sc", "Sc", "Sc", "Bi", "Bi", "Bi", "Bi"], "cell": [[5.697, 0.0, 0.0], [0.0, 5.697, 0.0], [0.0, 0.0, 8.04404]], "positions": [[1.068985, 1.7568, 7.595729], [3.917485, 1.0917, 0.448311], [1.779515, 4.6053, 7.595729], [4.628015, 3.9402, 0.448311], [0.65418, 0.176827, 2.01101], [2.19432, 3.025327, 2.01101], [1.068985, 1.7568, 4.470331], [3.917485, 1.0917, 3.573709], [1.779515, 4.6053, 4.470331], [4.628015, 3.9402, 3.573709], [5.04282, -0.176827, 6.03303], [3.50268, 2.671673, 6.03303], [0.0, -0.0, -0.0], [2.8485, 2.8485, -0.0], [0.0, -0.0, 4.02202], [2.8485, 2.8485, 4.02202], [2.891847, -0.20082, 2.01101], [-0.043347, 2.64768, 2.01101], [2.805153, 0.20082, 6.03303], [0.043347, 3.04932, 6.03303]]}}], "superlattice": {"thicknesses_A": {"BiScO₃": 22.1, "SrZr₀.₇₅Sn₀.₂₅O₃": 26.9}, "atoms_held": [1, 3, 6, 8, 11, 14, 17, 20, 23, 26, 29, 31, 34, 36, 39, 42, 45, 48, 51, 53, 56, 59, 63, 66, 70, 73, 76, 79, 82, 85, 89, 92, 95, 98, 102, 105, 108, 111, 115, 118], "structure_before_relaxing_A": {"symbols": ["O", "O", "O", "O", "O", "O", "O", "O", "O", "O", "O", "O", "O", "O", "O", "O", "O", "O", "O", "O", "O", "O", "O", "O", "O", "O", "O", "O", "O", "O", "O", "O", "O", "Sc", "Sc", "Sc", "Sc", "Sc", "Sc", "Sc", "Sc", "Sc", "Sc", "Sc", "Bi", "Bi", "Bi", "Bi", "Bi", "Bi", "Bi", "Bi", "Bi", "Bi", "Bi", "O", "O", "O", "O", "O", "O", "O", "O", "O", "O", "O", "O", "O", "O", "O", "O", "O", "O", "O", "O", "O", "O", "O", "O", "O", "O", "O", "O", "O", "O", "O", "O", "O", "O", "O", "O", "O", "O", "O", "Zr", "Zr", "Zr", "Zr", "Zr", "Zr", "Zr", "Zr", "Zr", "Zr", "Sn", "Sn", "Sn", "Sr", "Sr", "Sr", "Sr", "Sr", "Sr", "Sr", "Sr", "Sr", "Sr", "Sr", "Sr", "Sr"], "cell": [[5.697, 0.0, 0.0], [0.0, 5.697, 0.0], [0.007183, 0.022441, 49.053187]], "positions": [[1.076168, 1.779241, 48.604876], [1.068985, 1.7568, 7.595729], [1.068985, 1.7568, 15.639769], [3.917485, 1.0917, 8.492351], [3.917485, 1.0917, 16.536391], [1.786698, 4.627741, 48.604876], [1.779515, 4.6053, 7.595729], [1.779515, 4.6053, 15.639769], [4.628015, 3.9402, 8.492351], [4.628015, 3.9402, 16.536391], [0.65418, 0.176827, 2.01101], [0.65418, 0.176827, 10.05505], [0.65418, 0.176827, 18.09909], [2.19432, 3.025327, 2.01101], [2.19432, 3.025327, 10.05505], [2.19432, 3.025327, 18.09909], [1.068985, 1.7568, 4.470331], [1.068985, 1.7568, 12.514371], [1.068985, 1.7568, 20.558411], [3.917485, 1.0917, 3.573709], [3.917485, 1.0917, 11.617749], [3.917485, 1.0917, 19.661789], [1.779515, 4.6053, 4.470331], [1.779515, 4.6053, 12.514371], [1.779515, 4.6053, 20.558411], [4.628015, 3.9402, 3.573709], [4.628015, 3.9402, 11.617749], [4.628015, 3.9402, 19.661789], [5.04282, 5.520173, 6.03303], [5.04282, 5.520173, 14.07707], [3.50268, 2.671673, 6.03303], [3.50268, 2.671673, 14.07707], [3.50268, 2.671673, 22.12111], [0.0, 0.0, 0.0], [5.697, 5.697, 8.04404], [5.697, 5.697, 16.08808], [2.8485, 2.8485, 8.04404], [2.8485, 2.8485, 16.08808], [5.697, 5.697, 4.02202], [5.697, 5.697, 12.06606], [5.697, 5.697, 20.1101], [2.8485, 2.8485, 4.02202], [2.8485, 2.8485, 12.06606], [2.8485, 2.8485, 20.1101], [2.891847, 5.49618, 2.01101], [2.891847, 5.49618, 10.05505], [2.891847, 5.49618, 18.09909], [5.653653, 2.64768, 2.01101], [5.653653, 2.64768, 10.05505], [5.653653, 2.64768, 18.09909], [2.805153, 0.20082, 6.03303], [2.805153, 0.20082, 14.07707], [0.043347, 3.04932, 6.03303], [0.043347, 3.04932, 14.07707], [0.043347, 3.04932, 22.12111], [1.143876, 1.707362, 23.917678], [1.146086, 1.714267, 32.204471], [1.148296, 1.721172, 40.491264], [3.992298, 1.145278, 24.4654], [3.994508, 1.152183, 32.752193], [3.996718, 1.159088, 41.038986], [3.991746, 1.143552, 0.272592], [1.705806, 4.555174, 23.920216], [1.708016, 4.562079, 32.207009], [1.710226, 4.568984, 40.493802], [4.554228, 3.99309, 24.467938], [4.556438, 3.999995, 32.754731], [4.558648, 4.0069, 41.041524], [4.553676, 3.991364, 0.27513], [0.363223, 0.088476, 26.268033], [0.365433, 0.095381, 34.554826], [0.367643, 0.102286, 42.841619], [2.48744, 2.930444, 26.278045], [2.48965, 2.937349, 34.564838], [2.49186, 2.944254, 42.851631], [1.226868, 1.6503, 28.622449], [1.229078, 1.657205, 36.909242], [1.231288, 1.66411, 45.196035], [4.050428, 1.228164, 28.057858], [4.052638, 1.235069, 36.344651], [4.054848, 1.241974, 44.631444], [1.649886, 4.479193, 28.614551], [1.652096, 4.486098, 36.901344], [1.654306, 4.493003, 45.188137], [4.473446, 4.057057, 28.04996], [4.475656, 4.063962, 36.336753], [4.477866, 4.070867, 44.623546], [5.334881, 5.611976, 22.117583], [5.337091, 5.618881, 30.404376], [5.339301, 5.625786, 38.691169], [5.341511, 5.632691, 46.977962], [3.212874, 2.776913, 30.394364], [3.215084, 2.783818, 38.681157], [3.217294, 2.790723, 46.96795], [5.697552, 5.698726, 24.192808], [5.699762, 5.705631, 32.479601], [5.701972, 5.712536, 40.766394], [2.849052, 2.850226, 24.192808], [2.851262, 2.857131, 32.479601], [2.853472, 2.864036, 40.766394], [2.8485, 2.8485, 0.0], [5.698657, 5.702179, 28.336204], [5.700867, 5.709084, 36.622997], [5.703077, 5.715989, 44.90979], [2.850157, 2.853679, 28.336204], [2.852367, 2.860584, 36.622997], [2.854577, 2.867489, 44.90979], [2.870707, 5.541312, 26.284122], [2.872917, 5.548217, 34.570915], [2.875127, 5.555122, 42.857708], [5.6714, 2.698454, 26.280547], [5.67361, 2.705359, 34.56734], [5.67582, 2.712264, 42.854133], [2.827397, 0.15914, 22.101494], [2.829607, 0.166045, 30.388287], [2.831817, 0.17295, 38.67508], [2.834027, 0.179855, 46.961873], [0.028915, 3.008903, 30.391861], [0.031125, 3.015808, 38.678654], [0.033335, 3.022713, 46.965447]]}, "structure_after_relaxing_A": {"symbols": ["O", "O", "O", "O", "O", "O", "O", "O", "O", "O", "O", "O", "O", "O", "O", "O", "O", "O", "O", "O", "O", "O", "O", "O", "O", "O", "O", "O", "O", "O", "O", "O", "O", "Sc", "Sc", "Sc", "Sc", "Sc", "Sc", "Sc", "Sc", "Sc", "Sc", "Sc", "Bi", "Bi", "Bi", "Bi", "Bi", "Bi", "Bi", "Bi", "Bi", "Bi", "Bi", "O", "O", "O", "O", "O", "O", "O", "O", "O", "O", "O", "O", "O", "O", "O", "O", "O", "O", "O", "O", "O", "O", "O", "O", "O", "O", "O", "O", "O", "O", "O", "O", "O", "O", "O", "O", "O", "O", "O", "Zr", "Zr", "Zr", "Zr", "Zr", "Zr", "Zr", "Zr", "Zr", "Zr", "Sn", "Sn", "Sn", "Sr", "Sr", "Sr", "Sr", "Sr", "Sr", "Sr", "Sr", "Sr", "Sr", "Sr", "Sr", "Sr"], "cell": [[5.697, 0.0, 0.0], [0.0, 5.697, 0.0], [0.007183, 0.022441, 49.053187]], "positions": [[1.143137, 1.737402, 48.716442], [1.068985, 1.7568, 7.595729], [1.055309, 1.76298, 15.645482], [3.917485, 1.0917, 8.492351], [3.905338, 1.082153, 16.539317], [1.749135, 4.587954, 48.717265], [1.779515, 4.6053, 7.595729], [1.76971, 4.602719, 15.630774], [4.628015, 3.9402, 8.492351], [4.627875, 3.942142, 16.54904], [0.648291, 0.197398, 2.03243], [0.65418, 0.176827, 10.05505], [0.647835, 0.225189, 18.0771], [2.226123, 3.004927, 2.020038], [2.19432, 3.025327, 10.05505], [2.209729, 2.973541, 18.07709], [1.075525, 1.755978, 4.470446], [1.068985, 1.7568, 12.514371], [1.068929, 1.743649, 20.500858], [3.932405, 1.100848, 3.55106], [3.917485, 1.0917, 11.617749], [3.896746, 1.056731, 19.678544], [1.790237, 4.607738, 4.463705], [1.779515, 4.6053, 12.514371], [1.674522, 4.522259, 20.467438], [4.634684, 3.932753, 3.572078], [4.628015, 3.9402, 11.617749], [4.6774, 3.857403, 19.843683], [5.040546, 5.524306, 6.034891], [5.04282, 5.520173, 14.07707], [3.507889, 2.66822, 6.035617], [3.50268, 2.671673, 14.07707], [3.420199, 2.742702, 22.141872], [0.036142, -0.010794, -0.046329], [5.697, 5.697, 8.04404], [5.685973, 5.687352, 16.073903], [2.8485, 2.8485, 8.04404], [2.859601, 2.858948, 16.086192], [5.694254, 5.68722, 4.021572], [5.697, 5.697, 12.06606], [5.720761, 5.710172, 20.112549], [2.866781, 2.853364, 4.030362], [2.8485, 2.8485, 12.06606], [2.795752, 2.853308, 20.108919], [2.874296, 5.514687, 1.998944], [2.891847, 5.49618, 10.05505], [2.876473, 5.533351, 18.108943], [5.659184, 2.612161, 1.990159], [5.653653, 2.64768, 10.05505], [5.694456, 2.610607, 18.110407], [2.802453, 0.200187, 6.036102], [2.805153, 0.20082, 14.07707], [0.050052, 3.043367, 6.025199], [0.043347, 3.04932, 14.07707], [-0.049396, 3.160607, 21.930753], [1.180581, 1.705763, 23.810068], [1.146086, 1.714267, 32.204471], [1.147304, 1.721498, 40.490865], [4.035063, 1.199072, 24.546499], [3.994508, 1.152183, 32.752193], [3.996593, 1.161917, 41.039852], [3.950131, 1.110641, 0.42282], [1.717985, 4.574221, 23.952081], [1.708016, 4.562079, 32.207009], [1.709391, 4.570002, 40.493406], [4.511015, 4.0642, 24.577262], [4.556438, 3.999995, 32.754731], [4.555318, 4.00853, 41.04166], [4.605855, 3.928252, 0.389033], [0.400673, 0.127002, 26.276013], [0.365433, 0.095381, 34.554826], [0.366937, 0.103225, 42.845287], [2.457247, 2.915029, 26.290981], [2.48965, 2.937349, 34.564838], [2.482975, 2.946006, 42.847042], [1.237354, 1.64637, 28.654215], [1.229078, 1.657205, 36.909242], [1.242865, 1.65804, 45.205838], [4.064957, 1.244112, 28.064275], [4.052638, 1.235069, 36.344651], [4.056372, 1.249486, 44.617857], [1.64468, 4.474852, 28.623936], [1.652096, 4.486098, 36.901344], [1.645458, 4.481828, 45.197195], [4.46255, 4.074798, 28.041526], [4.475656, 4.063962, 36.336753], [4.469559, 4.076225, 44.610652], [5.25318, 5.498848, 22.144938], [5.335622, 5.617176, 30.40667], [5.339301, 5.625786, 38.691169], [5.30501, 5.61926, 46.979536], [3.220337, 2.783743, 30.398995], [3.215084, 2.783818, 38.681157], [3.252277, 2.778842, 46.965898], [5.698714, 5.719204, 24.208357], [5.699762, 5.705631, 32.479601], [5.701406, 5.712878, 40.770836], [2.85631, 2.867798, 24.227879], [2.851262, 2.857131, 32.479601], [2.851878, 2.864888, 40.761214], [2.804322, 2.854238, -0.057581], [5.707156, 5.709304, 28.339805], [5.700867, 5.709084, 36.622997], [5.692829, 5.720262, 44.928863], [2.849211, 2.855411, 28.345208], [2.852367, 2.860584, 36.622997], [2.854723, 2.869317, 44.894073], [2.890572, 5.538836, 26.298712], [2.872917, 5.548217, 34.570915], [2.871153, 5.556536, 42.850341], [5.657133, 2.70432, 26.296477], [5.67361, 2.705359, 34.56734], [5.672576, 2.711407, 42.847714], [2.788356, 0.221517, 22.135021], [2.831879, 0.166945, 30.391973], [2.831817, 0.17295, 38.67508], [2.823481, 0.190777, 46.930626], [0.029344, 3.013036, 30.398695], [0.031125, 3.015808, 38.678654], [0.042793, 3.049677, 46.945988]]}}, "run_times": ["r²SCAN relaxation of a strained layer in the DFT code, 4 runs (20 atoms): 30 to 89 s each on 16 vCPUs (AMD EPYC, Intel Xeon).", "r²SCAN bands and permittivity of a strained layer in the DFT code, 2 runs (20 atoms): 56 to 137 s each on 16 vCPUs (AMD EPYC).", "r²SCAN, HSE06, dielectric-dependent hybrid and spin–orbit levels of a strained layer in the DFT code, 2 runs (20 atoms): 309 to 326 s each on 16 vCPUs (Intel Xeon).", "r²SCAN relaxation of the superlattice (120 atoms): 234 s on 16 vCPUs (AMD EPYC)."]}